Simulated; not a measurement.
{"formula": "BaZrS3", "space_group": "Cc", "property": "spin–orbit splittings at the band edges", "method": {"name": "r²SCAN with spin–orbit coupling", "program": "dft", "known_error": "In our tests on 11 semiconductors with no atom heavier than tellurium, r²SCAN's split-off energies were typically 5% under the measured ones (in Carrier and Wei, arXiv:cond-mat/0403409), while its gaps are usually too narrow, and its spin splittings have had only one test against measurement (Sakano et al., arXiv:1205.3005)."}, "notes": ["The bands, and so the gap, were made self-consistent with spin–orbit coupling, with no atom moved.", "Coordinates of k are in the reciprocal axes of the conventional cell."], "caution": "Some of these results are doubtful; see the notes after them.", "structure": {"cell": {"a": 6.899, "b": 11.895, "c": 6.325, "beta": 100.16}, "sites": [["Ba", "4a", 0, 0.172, 0], ["Zr", "4a", 0.0069, 0.4921, 0.7363], ["S", "4a", 0.0054, 0.3299, 0.4853], ["S", "4a", 0.2498, 0.0826, 0.442], ["S", "4a", 0.2639, 0.4161, 0.045]], "relaxed_in": "r²SCAN+rVV10", "starting_structure": "a calculated one from the Alexandria database"}, "values": {"r²SCAN_gap_without_the_coupling_eV": 0.54, "r²SCAN_gap_with_the_coupling_eV": 0.51, "valence_top_at": "near k = (0, 0.02, 0)", "conduction_bottom_at": "near k = (0, 0.02, 0)", "valence_spin_splitting_meV": 9, "valence_spin_splitting_coefficient_α_eV_Å": 0.4, "conduction_spin_splitting_meV": 0, "conduction_spin_splitting_coefficient_α_eV_Å": 0.09}, "measured": ["Measured on BaZrS3 (Pnma): band gap 1.78 eV (powder, diffuse reflectance).", "Measured on BaZrS3 (distorted perovskite, Pnma): band gap 1.83 eV (powder, diffuse reflectance and transmittance)."], "ground_state": {"method": "r²SCAN+rVV10", "program": "dft", "energy_above_hull_meV_per_atom": 66, "magnetic_order": "none"}, "notes_on_the_results": {"notes": ["r²SCAN's gap with the coupling, 0.51 eV, is well under HSE06's with spin–orbit coupling, 0.94, which can make the spin splittings many times too large.", "Without the coupling, neither edge is a threefold level that lies clear of the other bands, so no split-off energy is given.", "Spins at the valence edge: the band's two branches lie 8.8 meV apart. The edge lies 0.011 Å⁻¹ from Γ, where time reversal makes them meet, and 2.5 meV higher than the band there. Near Γ they part by 2αk, with a linear coefficient α of 0.40 eV Å along [0 1 0] and next to nothing across it. The spins keep mostly to one axis, roughly along [1 0 3]. Their component along it makes up 100% of their squared length, with each direction of k weighted by its splitting squared. Rashba's pattern makes up 51% of the spins' squared length, with the same weights.", "Spins at the conduction edge: the band's two branches lie within 1 meV of each other. Near Γ they part by 2αk, with a linear coefficient α of 0.09 eV Å along [0 1 0] and next to nothing across it. The spins keep mostly to one axis, roughly along [2 0 1]. Their component along it makes up 95% of their squared length, with each direction of k weighted by its splitting squared. Rashba's pattern makes up 39% of the spins' squared length, with the same weights.", "The remaining notes are on the crystal's structure and ground state.", "The crystal lies 66 meV per atom above another structure of this formula, one from the Materials Project in space group Pnma.", "At its size, the gap in r²SCAN+rVV10 is typically 20 to 40% too narrow, by our tests, and can be under half the real one."]}, "run_times": {"this_property": ["r²SCAN single point, 2 runs (10 atoms): 15 s (36 k-points) and 68 s (160 k-points) on 4 vCPUs (Intel Xeon).", "r²SCAN single point with band energies (10 atoms, 96 k-points, bands at 157 k-points): 19 s on 16 vCPUs (Intel Xeon).", "r²SCAN single point with band energies (10 atoms, 96 k-points, bands at 15 k-points): 52 s on 4 vCPUs (Intel Xeon).", "r²SCAN+SOC single point with band energies (10 atoms, 64 k-points, with a search for the band edges over many further k-points): 51 s on 16 vCPUs (Intel Xeon).", "Together these used 28 vCPU-minutes."]}}